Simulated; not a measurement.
{"formula": "Zr2TiNiPd3As4", "space_group": "Pm", "property": "electric field gradients and quadrupole couplings", "method": {"name": "r²SCAN", "program": "our DFT code", "known_error": "In our tests on 74 crystals, 83 quadrupole couplings of various elements lay typically 10% from the measured ones, and within 25% four times in five, though small ones can be far off."}, "notes": ["The gradients are for atoms at rest. Vzz is the tensor's principal value of largest size. A coupling is the size of eQVzz/h, for the isotope's tabulated quadrupole moment Q (Stone, IAEA, INDC(NDS)-0833, 2021). A site's number counts its element's sites in the structure's order.", "The gradient at Ni is less sure than the known error says. In our repeats of gradients over 0.3 × 10²¹ V/m² that passed our other checks, our DFT code's and VASP's sizes differed by over a quarter at 17 of 48 sites of Ni and 12 of 44 of Ir, against 4% of all others.", "At Zr1, Zr2, Ti and Ni, a coarser mesh of k-points may change the gradient by up to a quarter, or by 0.04 × 10²¹ V/m² where it is small."], "caution": "Some of these results are doubtful; see the notes after them.", "values": {"sites": {"Zr1": {"Vzz_1e21_V_per_m2": -2.81, "asymmetry": 0.2, "isotope": "91Zr", "quadrupole_coupling_size_MHz": 11.9, "highest_NQR_line_MHz": 3.55}, "Zr2": {"Vzz_1e21_V_per_m2": 4.78, "asymmetry": 0.49, "isotope": "91Zr", "quadrupole_coupling_size_MHz": 20.3, "highest_NQR_line_MHz": 5.84}, "Ti": {"Vzz_1e21_V_per_m2": -1.79, "asymmetry": 0.44, "isotope": "49Ti", "quadrupole_coupling_size_MHz": 10.7, "highest_NQR_line_MHz": 2.24}, "Ni": {"Vzz_1e21_V_per_m2": 3.65, "asymmetry": 0.19, "isotope": "61Ni", "quadrupole_coupling_size_MHz": 14.3, "highest_NQR_line_MHz": 7.19}, "Pd1": {"Vzz_1e21_V_per_m2": null}, "Pd2": {"Vzz_1e21_V_per_m2": null}, "Pd3": {"Vzz_1e21_V_per_m2": null}, "As1": {"Vzz_1e21_V_per_m2": 13.3, "asymmetry": 0.72, "Vzz_axis": "at 55° to its shortest bond (to Ni)", "isotope": "75As", "quadrupole_coupling_size_MHz": 100, "highest_NQR_line_MHz": 54.3}, "As2": {"Vzz_1e21_V_per_m2": 2.01, "asymmetry": 0.66, "Vzz_axis": "towards a neighbouring Pd", "isotope": "75As", "quadrupole_coupling_size_MHz": 15.1, "highest_NQR_line_MHz": 8.07}, "As3": {"Vzz_1e21_V_per_m2": 5.98, "asymmetry": 0.32, "Vzz_axis": "towards a neighbouring Ni", "isotope": "75As", "quadrupole_coupling_size_MHz": 45.0, "highest_NQR_line_MHz": 22.9}, "As4": {"Vzz_1e21_V_per_m2": 10.6, "asymmetry": 0.09, "Vzz_axis": "towards a neighbouring Pd", "isotope": "75As", "quadrupole_coupling_size_MHz": 79.8, "highest_NQR_line_MHz": 40.0}}}, "structure": {"cell": {"a": 6.474, "b": 3.858, "c": 7.568, "beta": 90.1}, "sites": [["Zr", "1a", 0, 0, 0], ["Zr", "1b", 0.0809, 0.5, 0.3828], ["Ti", "1a", 0.503, 0, 0.8768], ["Ni", "1b", 0.1698, 0.5, 0.7492], ["Pd", "1a", 0.3897, 0, 0.266], ["Pd", "1a", 0.908, 0, 0.6332], ["Pd", "1b", 0.6836, 0.5, 0.1319], ["As", "1a", 0.3084, 0, 0.5916], ["As", "1a", 0.7862, 0, 0.321], ["As", "1b", 0.2924, 0.5, 0.0482], ["As", "1b", 0.7676, 0.5, 0.8066]], "relaxed_in": "r²SCAN", "starting_structure": "a calculated one from the Open Quantum Materials Database"}, "ground_state": {"method": "r²SCAN", "program": "our DFT code", "energy_above_hull_meV_per_atom": 19, "magnetic_order": "none"}, "notes_on_the_results": {"notes": ["In 10²¹ V/m², Vzz comes out as −3.55 (asymmetry 0.70) at Pd1, −3.41 (asymmetry 0.29) at Pd2 and +1.8 (asymmetry 0.61) at Pd3. That isn't given as a value, since it's what is left of large parts that cancel, on which our codes have disagreed.", "By Löwdin's projections, As1's p orbital along the axis of Vzz holds 1.18 electrons, and the two across it 1.31 each on average; As3's p orbital along the axis of Vzz holds 1.29 electrons, and the two across it 1.32 each on average; As4's p orbital along the axis of Vzz holds 1.21 electrons, and the two across it 1.32 each on average. These counts move charge from anions to cations, so they compare only between sites with like neighbours, and to about 0.03 electron. In our tests an imbalance of under 0.2 electron followed the gradient poorly."]}, "run_times": {"this_property": ["Our DFT code, r²SCAN single point with electric field gradients, 2 runs (11 atoms): 18 s (448 k-points) and 47 s (924 k-points) on 16 vCPUs (AMD EPYC).", "Our DFT code, r²SCAN single point (11 atoms, 448 k-points): 37 s on 16 vCPUs (AMD EPYC).", "Together these used 27 vCPU-minutes."]}}